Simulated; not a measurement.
{"property": "binding energies and charge levels of a defect pair", "host": "zinc-blende GaAs", "formula": "GaAs", "space_group": "F-43m", "defect": "C on a site of As next to Te on a site of As", "symbol": "C_As–Te_As", "method": "The defects' values and the gaps are calculated by DFT, and not measured. The main ones are the hybrid HSE06's, with r²SCAN's beside them where those were obtained. The program is the DFT code, a plane-wave PAW code, at 420 eV, with one mean-value k-point in each supercell. In every functional the cell is held at r²SCAN's lattice, and the host's sites and the distances between them are r²SCAN's. At each charge r²SCAN relaxed many starts in the small cell (sites, bonds made or broken, spins and random moves), and the best of those in the main cell. HSE06 then relaxed the best few at the charges that might be stable, with further starts where a carrier might settle on one atom. In the main cell the lowest states' energies add r²SCAN's change from that k-point to a 2×2×2 mesh. Charged cells have Kumagai and Oba's correction (Phys. Rev. B 89, 195205), by our own code, with the static permittivity. Band edges are the perfect crystal's in the same functional, a hybrid's from a coarse mesh plus r²SCAN's change to a fine one, and they aren't shifted to the measured gap. As a check of the size, r²SCAN's lowest structures were relaxed again in the large cell. There is no spin–orbit coupling, dispersion term or vibrational energy. Each run's spin is collinear and fixed. Open shells with no net spin were tried only on dangling bonds in a covalent crystal, or where some moments had turned over by themselves. Holes on separate anions were mostly tried only with parallel spins, so their net spin is undecided.", "known_error": "Against 60 measured levels of pairs, most of them in Si and none a deep one in an oxide, this method's HSE06 missed by 0.09 eV on average and by at most 0.42, so close levels or spins may be in the wrong order, and 14 of the 60 came out metastable or at or beyond a band's edge. Against 18 measured binding energies HSE06 missed by 0.21 eV on average and by at most 0.74, nearly always binding too strongly. Other functionals' values weren't checked against measurements. Levels in wide-gap oxides and nitrides are probably less sure, since they move with the share of exact exchange. The large cell moved about 95% of r²SCAN's levels and bindings by 0.09 eV or less, though it tends to move a layered host's further. Searching 61 defects again, with three times the random moves, found a lower state in HSE06 for 5 of them, by 0.2 to 0.5 eV, and at 7 of 183 stable charges.", "definitions": "The two parts are nearest neighbours of their kinds of site, and an interstitial lies beside its partner or on an atom beside it. A binding energy is the separate parts' energy less the pair's, so it's positive where they attract. At a fixed charge the parts share it in the cheapest way that their counted states allow, which may leave a hole (h⁺) or an electron (e⁻) to the crystal. At a given Fermi level each has its own stable charge, and electrons come and go at that level. A neutral defect is the lowest of its neutral state and its charged ones with their carriers given to the crystal, at the band's edge or self-trapped. Each charge has the lowest sites, shape and spin that were found for it, so a level may join states on unlike sites. Levels are thermodynamic. Stable charges, structures and unlabelled values are HSE06's. A level at or just beyond an edge is of a localised state, and may lie inside the real gap, above all where HSE06's is too narrow. Another functional's values are for the same charges, from its own valence band, and may lie outside its own gap. They're left out where no such state was obtained in it, or its lowest isn't counted. A state isn't counted if a carrier has over 30% of its weight spread on the far half of the atoms, so shallow, hydrogen-like levels are missing, and such a donor or acceptor shows as charged across the gap. Nor is one in which the host breaks down at an extreme charge, by joining its anions with more holes than the parts bring or by further atoms leaving their sites, though most that have a milder charge's shape do count, as do most pairs with v_O at +2. Such states weren't searched in full. A state's energy is its cell's less the perfect cell's, with its electrons exchanged at the valence band's top and no reservoir for its atoms. Its nearest atoms are in Å from its middle. An atom's moment is the spin in its share of the cell, which can be a neighbour's dangling bond's. A small v is a vacancy.", "notes_with_values_in_HSE06_unless_they_name_another_method": [], "band_gap_eV": {"HSE06": 1.35, "r2SCAN": 0.96}, "binding_energies": {"at_fixed_charge": [{"reaction": "C_As(-1) + Te_As(+1) → C_As–Te_As(0)", "binding_eV": {"HSE06": 0.35, "r2SCAN": 0.34, "r2SCAN_in_the_large_cell": 0.32}}], "by_fermi_level_in_HSE06": [{"fermi_level": "the valence band's top", "reaction": "C_As(-1) + Te_As(+1) → C_As–Te_As(0)", "binding_eV": {"HSE06": 0.35}}, {"fermi_level": "mid-gap", "reaction": "C_As(-1) + Te_As(+1) → C_As–Te_As(0)", "binding_eV": {"HSE06": 0.35}}, {"fermi_level": "the conduction band's bottom", "reaction": "C_As(-1) + Te_As(+1) → C_As–Te_As(0)", "binding_eV": {"HSE06": 0.35}}], "between_neutral_defects_in_HSE06": {"binding_eV": {"HSE06": 1.69}, "with_their_carriers_in_the_crystal": ["C_As(-1)", "Te_As(+1)"]}, "further_apart_in_r2SCAN": {"charge": 0, "about": "Some pairings beyond nearest neighbours, on the nearest pair's kinds of site, each relaxed once at its spin, with no search. A negative energy means that it's bound more strongly.", "pairings": [{"sites_apart_Å": 5.67, "energy_above_the_nearest_pair_eV": {"r2SCAN": 0.09}}]}}, "stable_charges_in_HSE06": [0], "charge_transition_levels": [], "parts_alone": {"C_As": {"stable_charges_in_HSE06": [-1], "charge_transition_levels": []}, "Te_As": {"stable_charges_in_HSE06": [1], "charge_transition_levels": []}}, "states": [{"method": "HSE06, with r²SCAN's change to the finer mesh in its energy", "charge": 0, "stable_for_fermi_levels_eV": [0.0, 1.35], "net_spin_μB": 0, "structure": "One C lies on a 4-fold site of As, with 4 Ga at 2.01 to 2.05 Å. One Te lies on a 4-fold site of As, with 4 Ga at 2.67 to 2.76 Å. Those two atoms are 3.99 Å apart.", "energy_eV": {"HSE06": 2481.759}, "of_which_Kumagai_Oba_correction_eV": 0, "nearest_atoms": ["C -1.41 1.41 -0.01", "Te 1.41 -1.41 0.01", "Ga -0.32 0.32 1.29", "Ga -2.58 0.21 -1.18", "Ga -0.21 2.58 -1.18", "Ga -2.59 2.59 1.17", "Ga -0.08 -2.98 -1.56", "Ga 2.98 0.08 -1.56", "Ga 2.98 -2.98 1.52"]}], "search": {"charges_tried": [-2, -1, 0, 1, 2], "r2SCAN_relaxations_in_the_small_cell": 233, "r2SCAN_relaxations_in_the_main_cell": 10, "HSE06_relaxations": 1}, "host_crystal": {"lattice": "relaxed in r²SCAN", "primitive_cell_Å": ["2.8335 -2.8335 0.0000", "-2.8335 0.0000 -2.8333", "2.8335 2.8335 0.0000"], "atoms_Å": ["Ga 0.0000 0.0000 0.0000", "As 1.4167 -1.4167 -1.4167"], "static_permittivity_in_r2SCAN_xx_yy_zz": [13.6, 13.6, 13.6], "supercells": {"small": {"atoms": 64, "nearest_image_Å": 11.3}, "main": {"atoms": 216, "nearest_image_Å": 17.0, "matrix": [[3, 6, 3], [3, 0, 3], [3, 0, -3]], "k_point": [0.23, -0.23, -0.25]}, "large": {"atoms": 440, "nearest_image_Å": 23.7}}}, "run_times": ["search of many r²SCAN relaxations, four at a time, in the small cell, 9 runs (64 atoms): 942 to 2,074 s each on 16 vCPUs (AMD EPYC).", "r²SCAN relaxation, in the main cell: 72 s on 32 vCPUs (AMD EPYC).", "r²SCAN relaxation, in the main cell, 11 runs: 6 to 18 s each on one H100.", "HSE06 band edges, in the primitive cell (2 atoms): 15 s on 32 vCPUs (AMD EPYC).", "r²SCAN band edges, in the primitive cell, 2 runs (2 atoms): 6 to 25 s each on 32 vCPUs (AMD EPYC).", "HSE06 relaxation, in the main cell, 2 runs: 16 to 20 s each on one H100.", "r²SCAN single point, in the main cell on 2×2×2 k-points: 273 s on 32 vCPUs (AMD EPYC).", "r²SCAN single point, in the main cell on 2×2×2 k-points, 6 runs: 11 to 12 s each on one H100.", "r²SCAN single point, in the main cell: 5 s on one H100.", "r²SCAN relaxation, in the large cell, 2 runs: 14 to 17 s each on one H100."]}